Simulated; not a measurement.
{"formula": "HfZr12Al3", "space_group": "P4/mmm", "property": "Bader charges", "method": {"name": "r²SCAN, with Bader's analysis of the density", "program": "our DFT code", "known_error": "In our tests on over 100 crystals, our DFT code's and VASP's mean charges of an element differed by 0.01 e in the median, and by about 0.3 e at most, in perchlorates, where our DFT code's match a calculation with all the electrons."}, "notes": ["Sites are numbered by element in the order of the structure's list, and are given only where an element's atoms differ by 0.05 e or more.", "A Bader charge is not an oxidation state: in a salt it's usually smaller, and in an alloy it also counts how the atoms share the space.", "Our own script averages the atoms' charges, and gives any maximum of the density on a bond between two like atoms of a non-metal or metalloid to those atoms.", "Electrons between the atoms, as in an electride, count as an atom's unless the density has a maximum there.", "The values leave out spin–orbit coupling."], "values": {"mean_charges_e": {"Hf": -0.38, "Zr": 0.35, "Al": -1.27}, "charges_of_unlike_sites_e": {"Zr1": 0.37, "Zr2": 0.4, "Zr3": 0.32, "Zr4": 0.27, "Zr5": 0.43}, "mean_basin_volumes_Å3": {"Hf": 25.0, "Zr": 20.5, "Al": 24.9}}, "structure": {"cell": {"a": 4.411, "c": 17.739}, "sites": [["Hf", "1a", 0, 0, 0], ["Zr", "1c", 0.5, 0.5, 0], ["Zr", "1d", 0.5, 0.5, 0.5], ["Zr", "2h", 0.5, 0.5, 0.256], ["Zr", "4i", 0, 0.5, 0.1302], ["Zr", "4i", 0, 0.5, 0.3776], ["Al", "1b", 0, 0, 0.5], ["Al", "2g", 0, 0, 0.2541]], "relaxed_in": "r²SCAN", "starting_structure": "a calculated one from the Alexandria database"}, "ground_state": {"method": "r²SCAN", "program": "our DFT code", "energy_above_hull_meV_per_atom": 34, "magnetic_order": "none"}, "run_times": {"this_property": ["Our DFT code, r²SCAN single point with Bader charges (16 atoms, 676 k-points): 34 s on 16 vCPUs (AMD EPYC)."]}}